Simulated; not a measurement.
{"formula": "ZrO2", "space_group": "P4_2/nmc", "property": "point defect", "of": {"defect": "Ta on Zr's site"}, "method": {"name": "r²SCAN supercell at one k-point, searched from several starting structures in PBEsol, corrected for its size, and set against HSE06's band edges", "program": "VASP 6.6.1, with our DFT code for the band edges and the permittivity, and pydefect 0.10.1 for the correction", "known_error": "Twenty donors' levels were 0.15 eV from measured ones on average, but the seven deeper than 0.1 eV were 0.4 off and the worst 1.4; formation energies were 0.5 eV off for Schottky and Frenkel pairs, nearly all in halides, and a like calculation of neutral oxygen vacancies was 0.8 eV off."}, "notes": ["Charges from +1 to −3 were calculated, in a supercell of 60 atoms whose images lie 9.6 Å apart. There, at one mean-value k-point, away from Γ, VASP relaxed 19 defect structures with PBEsol, and then, with r²SCAN, the best at each charge that the defect held. A relaxation stops, often at its first step in the second functional, once it is predicted to gain under 4 meV more in the first or 8 meV in the second, and that gain is counted. One that runs out of steps may have up to 50 meV left. The size correction (after Kumagai and Oba) uses a static permittivity of 18 to 75 by axis.", "Only the nearest neighbours are listed, so longer bonds may be left out.", "The remaining notes are on the crystal's structure and ground state.", "The gap in r²SCAN is typically 20 to 30% too narrow, by our tests."], "caution": "Some of these results are doubtful; see the notes after them.", "structure": {"origin_choice": 2, "cell": {"a": 3.601, "c": 5.228}, "sites": [["Zr", "2a", 0.75, 0.25, 0.75], ["O", "4d", 0.25, 0.25, 0.0532]], "relaxed_in": "r²SCAN", "starting_structure": "a calculated one from the Materials Project"}, "values": {"stable_charges": null, "transition_levels": null}, "ground_state": {"method": "r²SCAN", "program": "our DFT code", "energy_above_hull_meV_per_atom": 27, "magnetic_order": "none"}, "notes_on_the_results": {"notes": ["The band edges are HSE06's, by our DFT code, 5.7 eV apart. Aligned by the mean electrostatic potential, HSE06's valence-band top lies 0.73 eV below r²SCAN's, and its conduction-band bottom 0.39 eV above r²SCAN's, whose gap is 4.59 eV with the supercell's settings. Unless it is said below, a deep level stays put while those edges move, so its depth changes by that edge's shift.", "The defect's levels aren't settled, since at a charge of −3 the whole cell rearranged. Started from the same rearrangement, the perfect supercell gains nothing that matters in PBEsol, so the rearrangement is the defect's own, and reaches too far for this cell.", "The study goes on without counting those runs of the defect, so none of the numbers below is settled. As the Fermi level rises through the gap, the defect's charge goes from +1 to 0, then −2, then −3. (+1/0) lies 4.70 eV above the valence-band top and 1.01 eV below the conduction-band bottom: its electron traps itself on a single Ta (one with 8 O neighbours). That comes from the closed shell's own orbital, counted from the band edge, which avoids the self-interaction that spreads such a carrier. This level moves with that edge, so HSE06's shift is no part of its depth. (0/−2) isn't settled: it comes out 5.32 eV above the valence-band top and 0.38 eV below the conduction-band bottom, but would move towards the trapped electron's level by as much as that one is too deep. The crossing (+1/−2) doesn't depend on that, and lies 5.11 eV above the valence-band top. (−2/−3) lies 5.49 eV above the valence-band top and 0.21 eV below the conduction-band bottom. A missing state could only deepen the donor level.", "At a charge of +1, it has 8 O at 1.95 to 2.41 Å, where Zr had 8 O at 2.07 to 2.40 Å. At a charge of −2, with one unpaired electron and 75% of the atoms' spin on one Ta, it has 7 O at 2.06 to 2.33 Å, where Zr had 8 O at 2.07 to 2.40 Å, and lies 0.3 Å off the site. At a charge of −3, it has 6 O at 2.06 to 2.47 Å, where Zr had 8 O at 2.07 to 2.40 Å, and lies 0.5 Å off the site. At a charge of 0 the defect has the trapped electron. 79% of its orbital is on one Ta. The Ta's 8 bonds to O, of 1.95 to 2.41 Å, lengthen by between 0.01 and 0.07 Å.", "Formation energy, not settled: −0.48 eV with the Fermi level in mid-gap (−3.33 eV at the valence-band top and 0.39 eV at the conduction-band bottom), under the conditions of growth that favour the defect most, with chemical potentials, counted from the elements at 0 K, of 0.00 eV for Ta and −1.90 eV for Zr, in equilibrium with solid Zr₁₅TaO₃₂ (structure by analogy). Where the energy is below zero, the defect would form until it had moved the Fermi level.", "At a charge of 0 the defect can capture a hole from the valence-band top, which frees 4.70 eV. Its luminescence isn't settled, since its levels aren't, so these numbers are only for information. The atoms then move, by 1.7 amu^½ Å in mass-weighted distance, and give 0.94 eV to phonons, so the emission peaks at 3.75 eV. Of that relaxation, 0.42 eV is the correction for the cell's size, mostly for the ions' polarisation beyond it. The motion and its forces are only those within the cell. By the forces that set off that motion, the phonons' mean energy is 74 meV, and so the Huang–Rhys factor is 13. That makes the band 0.62 eV wide at half its height in the cold, and 0.66 eV at 300 K. The two states' parabolas cross 3.7 eV up, which is the classical barrier to capture without light. Any error in HSE06's gap passes into these energies.", "At a charge of −3 at least one starting structure didn't settle, or rearranged the whole cell, and is left out. Where Ta has a partly filled d or f shell, its levels are less sure, since r²SCAN misplaces such a shell. That near the conduction-band bottom, and at so high a charge, (−2/−3) may not lie in the gap at all, given the error of the correction for the cell's size.", "These further numbers aren't settled. Another state at a charge of −3 isn't counted, since the whole cell rearranged. If it is counted, then by r²SCAN's own states, at +1, 0, −1, −2 and −3, without the trapped one, (0/−3) lies 0.57 eV below the conduction-band bottom.", "The remaining notes are on the crystal's structure and ground state.", "The crystal lies 27 meV per atom above another structure of this formula, a measured one (COD 2300296) in space group P2_1/c."]}, "run_times": {"this_property": ["Our DFT code, r²SCAN single point (6 atoms, 150 k-points): 6 s on 4 vCPUs (Intel Xeon).", "Our DFT code, HSE06 single point with band energies (6 atoms, 72 k-points, bands at 4 k-points): 11 s on 16 vCPUs (AMD EPYC).", "Our DFT code, r²SCAN single point with band energies (6 atoms, 256 k-points, bands at 4 k-points): 9 s on 4 vCPUs (Intel Xeon).", "Our DFT code, r²SCAN DFPT Γ-point phonons, permittivity and Born charges with their ground state (6 atoms, 150 k-points, further k-points of its own for the field's response): 19 s on 4 vCPUs (AMD EPYC).", "pydefect, finite-size charge corrections, 27 runs: 2 to 3 s each on 4 vCPUs, summing to 60 s.", "Its runs, timed or not, include those on the perfect crystal, and any on an element, but not those behind its hull of competing phases."]}}